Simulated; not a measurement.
{"formula": "Ta3W", "space_group": "Fm-3m", "property": "orbital make-up of the electronic states", "method": {"name": "r²SCAN, with Löwdin's projections of the states", "program": "our DFT code", "known_error": "In our tests on 61 crystals, our DFT code and VASP agreed within 0.05 eV on a centre and 1 point on a share nine times in ten, but another choice of orbitals often changes a share by 10 to 60% of itself, and typically moves a centre by 0.1 eV, or by 0.3 for an early metal's d and 0.7 for a metal's p."}, "notes": ["Our DFT code projects the states on free atoms' orbitals, made orthogonal by Löwdin's method, and our own script averages over energy, so counts and shares are approximate.", "A shell's centre is the mean energy of the middle 80% of its filled states, over all its element's atoms, and its marks are the means around their 10% and 90% points. Its count includes its share of the bonds, so a formally empty shell has one too.", "Energies are from the Fermi level, and states are counted down to −17 eV. A shell may have gaps between its marks, so its centre is a mean and needn't be a level. Weight in a distant band can pull a mark far out, and the centre too.", "Densities of states are of both spins, and are converged to about 5%, except beside narrow peaks and in dips. Those at the Fermi level are averaged over about 0.1 eV, so beside a steep edge they take in its tail.", "The rest of the states lies in shells that aren't named, such as most elements' outer s, or in no orbital, as between the atoms. Most metals' empty p shells aren't projected on, so their neighbours' counts and shares take in part of that weight.", "These states are calculated without spin–orbit coupling, which would split Ta 5d and W 5d."], "caution": "The crystal's structure or ground state is in some doubt; see the notes after the results.", "values": {"filled_shells": {"Ta 5d": {"electrons_per_atom": 4.0, "centre_eV": -1.88, "lower_mark_eV": -4.1, "upper_mark_eV": -0.4}, "W 5d": {"electrons_per_atom": 5.0, "centre_eV": -1.97, "lower_mark_eV": -3.9, "upper_mark_eV": -0.5}}, "states_at_the_fermi_level_per_eV_per_atom": 0.98, "mean_states_per_eV_per_atom_in_ranges_from_the_fermi_level": {"−1.5 to 0 eV": 1.29, "−0.3 to 0 eV": 1.22, "0 to 0.3 eV": 0.87, "0 to 1.5 eV": 0.48}, "shares_at_the_fermi_level_percent": {"Ta 5d": 67, "W 5d": 18, "the rest": 15}, "states_at_the_fermi_level_per_eV_per_atom_of_its_element": {"Ta 5d": 0.87, "W 5d": 0.72}}, "structure": {"cell": {"a": 6.526}, "sites": [["Ta", "4a", 0, 0, 0], ["Ta", "8c", 0.25, 0.25, 0.25], ["W", "4b", 0.5, 0.5, 0.5]], "relaxed_in": "r²SCAN", "starting_structure": "an ordered model of a disordered alloy, made by putting other elements into a structure from the Materials Project or the Crystallography Open Database and relaxing it with the learned potential PET-OMat"}, "ground_state": {"method": "r²SCAN", "program": "our DFT code", "energy_above_hull_meV_per_atom": 24, "magnetic_order": "none"}, "notes_on_the_results": {"notes": ["Within 1.5 eV of the Fermi level the density of states, per eV and atom and averaged over about 0.1 eV, is highest (1.60) at −0.65 eV. It stays above half of that from −2.03 to +0.23 eV. Within 1.5 eV of the Fermi level it is lowest (0.26) at +1.05 eV.", "The remaining notes are on the crystal's structure and ground state.", "The crystal lies 24 meV per atom above another structure of this formula, one from Alexandria in space group Immm."]}, "run_times": {"this_property": ["Our DFT code, r²SCAN single point with density of states (4 atoms, 10×10×10 k-mesh, 17×17×17 k-mesh for the density of states): 6 s on 4 vCPUs (AMD EPYC)."]}}